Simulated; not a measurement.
{"formula": "Cs2RbAs2Cl9", "space_group": "P-3m1", "property": "phonon spectrum", "method": {"name": "harmonic phonons by finite displacements in r²SCAN+rVV10", "program": "The DFT code for the forces and phonopy 4.13 for the interpolation, with our own scripts for the force constants and sums", "known_error": "In our tests of r²SCAN on insulators without moments, the highest optical frequency at Γ, without any longitudinal shift, was typically 1.3% from the measured one (91 crystals) and the entropy at 298 K 1.2% (62), with nine in ten within about 6 and 4%, but one soft polar mode was 30% too low."}, "notes": ["The force constants are from frozen waves at 4 distinct wavevectors, on a superlattice that is at least 14 Å across.", "The LO–TO splitting is from Born charges and ε∞ found by perturbation theory with r²SCAN.", "The sums over the modes are given whether or not the crystal survives to each temperature, and leave out anharmonicity and thermal expansion.", "An instability between the calculated wavevectors could be missed, as could a weak one to a uniform strain.", "The Debye temperature is that of a Debye spectrum with the same mean frequency, and can lie far from the usual one, which rests on the sound waves.", "The dispersion's lines are in the reciprocal axes of the conventional cell, and run from Γ up to the wave that doubles the primitive cell. A point with * is interpolated, which is least sure for the lowest branches, and can make a real mode imaginary. At ζ = 0 the longitudinal modes have their shift for that direction.", "The remaining notes are on the crystal's structure and ground state.", "The gap of a halide in r²SCAN+rVV10 is typically 25 to 35% too narrow, by our tests."], "values": {"has_imaginary_modes": false, "highest_frequency_cm-1": 318, "optical_frequencies_at_gamma_cm-1": [41, 42, 47, 47, 47, 47, 55, 58, 58, 68, 70, 70, 73, 73, 95, 105, 107, 108, 108, 126, 126, 126, 126, 141, 141, 143, 158, 158, 158, 162, 162, 177, 190, 259, 259, 260, 260, 288, 318], "frequencies_at_zone_boundary_cm-1": {"A": [22, 22, 37, 37, 38, 38, 50, 50, 53, 53, 54, 60, 63, 66, 66, 83, 83, 96, 100, 103, 108, 108, 120, 120, 123, 123, 137, 137, 145, 159, 159, 160, 161, 161, 178, 251, 251, 254, 270, 270, 313, 317], "M": [28, 34, 40, 44, 46, 49, 50, 51, 55, 60, 66, 69, 69, 72, 77, 80, 85, 92, 96, 102, 106, 107, 112, 122, 130, 133, 135, 137, 145, 156, 157, 159, 165, 170, 185, 185, 251, 265, 269, 288, 300, 301], "L": [31, 40, 42, 45, 46, 49, 52, 53, 58, 62, 62, 64, 70, 74, 76, 78, 83, 88, 92, 105, 106, 111, 117, 124, 131, 132, 135, 141, 144, 156, 156, 162, 166, 167, 174, 186, 259, 259, 270, 276, 296, 310]}, "dispersion_cm-1": {"(ζ, 0, 0)": {"ζ = 0": [0, 0, 0, 41, 42, 47, 47, 47, 50, 55, 58, 59, 68, 70, 73, 73, 75, 95, 105, 107, 108, 111, 126, 126, 126, 127, 141, 143, 152, 158, 158, 158, 162, 177, 190, 215, 259, 259, 260, 288, 300, 318], "ζ = 1/4*": [19, 22, 38, 43, 45, 47, 50, 50, 52, 53, 62, 68, 69, 70, 71, 75, 77, 97, 100, 107, 110, 111, 115, 119, 132, 134, 137, 138, 150, 156, 157, 160, 160, 175, 182, 203, 253, 261, 267, 290, 300, 311], "ζ = 1/2": [28, 34, 40, 44, 46, 49, 50, 51, 55, 60, 66, 69, 69, 72, 77, 80, 85, 92, 96, 102, 106, 107, 112, 122, 130, 133, 135, 137, 145, 156, 157, 159, 165, 170, 185, 185, 251, 265, 269, 288, 300, 301]}, "(ζ, ζ, 0)": {"ζ = 0": [0, 0, 0, 41, 42, 47, 47, 47, 50, 55, 58, 59, 68, 70, 73, 73, 75, 95, 105, 107, 108, 111, 126, 126, 126, 127, 141, 143, 152, 158, 158, 158, 162, 177, 190, 215, 259, 259, 260, 288, 300, 318], "ζ = 1/3*": [37, 38, 38, 43, 45, 45, 54, 54, 54, 64, 64, 67, 67, 70, 80, 84, 86, 88, 88, 107, 107, 107, 121, 121, 127, 127, 139, 144, 147, 147, 156, 158, 168, 168, 186, 186, 255, 255, 268, 293, 293, 305], "ζ = 1/2": [28, 34, 40, 44, 46, 49, 50, 51, 55, 60, 66, 69, 69, 72, 77, 80, 85, 92, 96, 102, 106, 107, 112, 122, 130, 133, 135, 137, 145, 156, 157, 159, 165, 170, 185, 185, 251, 265, 269, 288, 300, 301]}, "(0, 0, ζ)": {"ζ = 0": [0, 0, 0, 41, 43, 47, 47, 47, 47, 55, 58, 58, 70, 70, 73, 73, 77, 95, 105, 107, 108, 108, 126, 126, 126, 126, 141, 141, 144, 158, 158, 159, 162, 162, 177, 255, 259, 259, 260, 260, 312, 318], "ζ = 1/4*": [15, 15, 29, 40, 41, 41, 44, 49, 49, 54, 56, 56, 66, 66, 75, 80, 80, 97, 100, 106, 108, 108, 122, 122, 125, 125, 139, 139, 144, 158, 158, 160, 161, 161, 178, 253, 253, 255, 267, 267, 312, 318], "ζ = 1/2": [22, 22, 37, 37, 38, 38, 50, 50, 53, 53, 54, 60, 63, 66, 66, 83, 83, 96, 100, 103, 108, 108, 120, 120, 123, 123, 137, 137, 145, 159, 159, 160, 161, 161, 178, 251, 251, 254, 270, 270, 313, 317]}}, "density_of_states": {"bin_width_cm-1": 20, "percent_of_modes": [1, 5, 18, 14, 7, 10, 10, 10, 8, 2, 1, 0, 4, 4, 3, 4]}, "mean_frequency_cm-1": 125, "mean_frequency_by_element_cm-1": {"Cs": 57, "Rb": 48, "As": 159, "Cl": 141}, "debye_temperature_of_the_mean_frequency_K": 239, "widest_gap_cm-1": 0, "zero_point_energy_meV_per_atom": 23.2, "vibrational_free_energy_meV_per_atom": {"50 K": 22, "100 K": 15, "200 K": -13, "298 K": -53, "600 K": -217, "1000 K": -494}, "vibrational_entropy_J_per_K_mol_atoms": {"50 K": 8.2, "100 K": 18.9, "200 K": 33.6, "298 K": 43.0, "600 K": 60.0, "1000 K": 72.7}, "isochoric_heat_capacity_J_per_K_mol_atoms": {"50 K": 11.9, "100 K": 18.8, "200 K": 22.9, "298 K": 24.0, "600 K": 24.7, "1000 K": 24.9}, "isochoric_specific_heat_at_298_K_J_per_g_K": 0.409, "mean_on_site_force_constant_N_per_m": {"Cs": 29, "Rb": 13, "As": 144, "Cl": 52}, "rms_displacement_along_one_axis_at_298_K_Å": {"Cs": 0.16, "Rb": 0.214, "As": 0.129, "Cl": 0.169}, "rms_displacement_along_one_axis_at_0_K_Å": {"Cs": 0.05, "Rb": 0.067, "As": 0.047, "Cl": 0.068}, "rms_displacement_by_axis_at_298_K_Å": {"Cs": {"c": 0.156, "perpendicular to c": 0.162}, "Rb": {"c": 0.225, "perpendicular to c": 0.208}, "As": {"c": 0.125, "perpendicular to c": 0.131}, "Cl": {"c": 0.164, "perpendicular to c": 0.171}}}, "structure": {"cell": {"a": 7.238, "c": 8.927}, "sites": [["Cs", "2d", "1/3", "2/3", 0.3266], ["Rb", "1a", 0, 0, 0], ["As", "2d", "1/3", "2/3", 0.8136], ["Cl", "3e", 0.5, 0, 0], ["Cl", "6i", 0.1757, 0.8243, 0.6722]], "relaxed_in": "r²SCAN+rVV10", "starting_structure": "a calculated one, made by putting other elements into a structure from the Materials Project or the Crystallography Open Database and relaxing it with the learned potential PET-OMat"}, "ground_state": {"method": "r²SCAN+rVV10", "program": "dft", "energy_above_hull_meV_per_atom": 3, "magnetic_order": "none"}, "notes_on_the_results": {"notes": ["The optical frequencies at Γ are without the shift of the longitudinal modes, which takes none above the highest.", "The zone's boundary is listed only where a wave doubles the cell. The softest mode there has 34% of its kinetic energy on Cl, 27% on Cs, 20% on As and 19% on Rb, and moves the atoms mostly perpendicular to c. Rb moves furthest.", "The spectrum has no gap wider than 6 cm⁻¹."]}, "run_times": {"this_property": ["r²SCAN+rVV10 single point (14 atoms, 4×4×4 k-mesh): 26 s on 4 vCPUs (Intel Xeon).", "r²SCAN+rVV10 single point, 47 runs: from 6 s (14 atoms, 4×4×4 k-mesh) to 73 s (28 atoms, 32 k-points) on 16 vCPUs, summing to 20 min.", "r²SCAN DFPT permittivity and Born charges with their ground state (14 atoms, 36 k-points, further k-points of its own for the field's response): 26 s on 16 vCPUs (Intel Xeon).", "phonopy, phonon spectrum and thermal properties from given force constants (14 atoms): 6 s on 4 vCPUs (Intel Xeon).", "phonopy, phonon density of states from given force constants (14 atoms): 3 s on 4 vCPUs (Intel Xeon).", "phonopy, phonon dispersion from given force constants (14 atoms): 2 s on 4 vCPUs (Intel Xeon).", "Together these used 5.5 vCPU-hours."]}}